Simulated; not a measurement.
{"material": "AlN with C on 4.17% of the anion sites and O on 4.17% of the anion sites, stress-free", "series": ["AlN with n C on anion sites and n O on anion sites, in a cell of 48 formula units, stress-free: the number n changes", "Wurtzites with 2 C on anion sites and 2 O on anion sites, in a cell of 48 formula units, stress-free: the host changes"], "method": "Plane-wave PAW DFT in our DFT code, with static nuclei, in a neutral periodic cell of 48 formula units, Al48C2N44O2. Structures were searched with the learned potential PET-MAD, which also proposed the steps, and relaxed on r²SCAN+rVV10's forces at the k-point (¼, ¼, ¼). Values in r²SCAN, PBEsol and LDA are each relaxed again in that functional, on its own lattice, and HSE06's are single points on the r²SCAN+rVV10 structures. Energies, gaps and charges are taken on four k-points that include Γ, after a search for lower electronic states, which also tries spin in the main method, and in the others if the gap is narrow. A gap is between the last filled and the first empty level there, a defect's included. The smooth cutoff is centred at 570 eV, or 510 eV in HSE06. The cell's size and c/a are free, and it keeps its hexagonal or cubic shape. Coordinations are Hoppe's effective ones, with their weighted bond lengths. PET-MAD tried each compensating vacancy or guest anion on each site in turn, separately in each stress-free phase. The layered structure is the wurtzite's own cell, relaxed with each column's mean buckling held at zero, so it needn't be a minimum. Two cells' levels are lined up by the mean electrostatic potential at their N atoms. There is no vibrational, surface or interface energy.", "known_errors": ["The checks against measurements give mean differences, for r²SCAN+rVV10 unless another method is named. Our marks were set beforehand. A value's is in brackets, and changes between compositions or stresses have to be within 50% of their size, with 80% going the right way.", "The lattice constant a, against AlScN and GaScN films: 0.8% off on 13 values (mark 1%); the changes are 31% off; 9 of 9 go the right way. This met our marks.", "The ratio c/a, against AlScN, AlBN, GaScN and ZnMgO films: 0.9% off on 20 values (mark 1.5%); the changes are 33% off; 12 of 12 go the right way. This met our marks.", "The HSE06 gap, against AlScN, AlBN, AlYN and ZnMgO films: 12% off on 13 values (mark 10%); the changes are 39% off; 7 of 8 go the right way. This missed our marks.", "The dopant's share past which rock salt is lower than wurtzite, against where it first appears in films: 33% off on 4 values (mark 25%). This missed our marks. It's 49% against 35 to 40% in AlScN, 37% against 58% in ZnMgO, and 19% against 30% in AlCrN.", "Other dopants weren't checked, nor the effects of vacancies or strain.", "VASP's r²SCAN+rVV10 differs by 1% on 7 energies (of 339 meV per formula unit on average).", "In undoped crystals, on 33 energies (of 350 meV per formula unit on average), the differences from the RPA are 3% for r²SCAN+rVV10, 5% for r²SCAN, 9% for PBEsol, 6% for LDA and 4% for HSE06.", "A doped cell's stress-free phases are searched twice, the second time harder. So a lower form may remain.", "Another quasi-random arrangement of the dopants changed 36 energies between phases by 5% on average, and 27 meV per formula unit at most."], "energy_over_the_wurtzite_phase_meV_per_formula_unit": {"layered hexagonal (held flat)": {"r²SCAN+rVV10": 203.2, "r²SCAN": 212.8, "PBEsol": 171.7, "LDA": 168.4, "HSE06": 201.8, "methods_agree_on_the_sign": "yes"}, "rock salt": {"r²SCAN+rVV10": 292.5, "r²SCAN": 333.2, "PBEsol": 200.7, "LDA": 186.7, "HSE06": 282.4, "methods_agree_on_the_sign": "yes"}, "zinc blende": {"r²SCAN+rVV10": 48.5, "r²SCAN": 48.8, "PBEsol": 45.1, "LDA": 45.7, "HSE06": 52.8, "methods_agree_on_the_sign": "yes"}}, "lowest_of_these": {"r²SCAN+rVV10": "wurtzite", "r²SCAN": "wurtzite", "PBEsol": "wurtzite", "LDA": "wurtzite", "HSE06": "wurtzite"}, "changes": {"from": "AlN, stress-free", "the layered hexagonal (held flat) phase's energy over the wurtzite phase's, in meV per formula unit": {"r²SCAN+rVV10": -14.2, "r²SCAN": -14.6, "PBEsol": -13.0, "LDA": -12.8, "HSE06": -14.1, "methods_agree_on_the_sign": "yes"}, "the rock salt phase's energy over the wurtzite phase's, in meV per formula unit": {"r²SCAN+rVV10": -8.4, "r²SCAN": -9.0, "PBEsol": -8.0, "LDA": -7.3, "HSE06": -8.0, "methods_agree_on_the_sign": "yes"}, "the zinc blende phase's energy over the wurtzite phase's, in meV per formula unit": {"r²SCAN+rVV10": 0.6, "r²SCAN": 0.5, "PBEsol": 0.6, "LDA": 0.6, "HSE06": 0.5, "methods_agree_on_the_sign": "too close to tell"}, "the wurtzite phase's gap, in eV": {"r²SCAN+rVV10": -0.8, "r²SCAN": -0.8, "PBEsol": -0.71, "LDA": -0.78, "HSE06": -0.85, "methods_agree_on_the_sign": "yes"}, "the wurtzite phase's last filled and first empty levels, in eV": {"HSE06": [0.7, -0.15]}}, "phases": {"wurtzite": {"search": "PET-MAD relaxed 251 starts, of which 251 kept this phase, and r²SCAN+rVV10 refined 16.", "r²SCAN+rVV10": {"a_A": 3.111, "c_A": 4.978, "c_over_a": 1.6, "mean_u": 0.3821, "least_and_most_buckling_of_a_column_A": [0.55, 0.6], "volume_per_cation_site_A3": 20.86, "by_element": {"Al": {"coordination": 4.0, "bond_A": 1.892, "bader_charge_e": 2.5}, "N": {"coordination": 4.0, "bond_A": 1.89, "bader_charge_e": -2.5}, "O": {"coordination": 3.9, "bond_A": 1.949, "bader_charge_e": -1.8}, "C": {"coordination": 4.0, "bond_A": 1.893, "bader_charge_e": -3.09}}}, "r²SCAN": {"a_A": 3.114, "c_A": 4.985}, "PBEsol": {"a_A": 3.12, "c_A": 4.988}, "LDA": {"a_A": 3.096, "c_A": 4.949}, "gap_eV": {"r²SCAN+rVV10": 4.09, "r²SCAN": 4.1, "PBEsol": 3.4, "LDA": 3.64, "HSE06": 4.78}, "lowest_sites_found": [{"what": "O", "bonded_sites": ["Al", "Al", "Al", "Al"]}, {"what": "C", "bonded_sites": ["Al", "Al", "Al", "Al"]}, {"what": "O", "bonded_sites": ["Al", "Al", "Al", "Al"]}, {"what": "C", "bonded_sites": ["Al", "Al", "Al", "Al"]}]}, "layered hexagonal (held flat)": {"r²SCAN+rVV10": {"a_A": 3.292, "c_A": 4.157, "c_over_a": 1.263, "mean_u": 0.5, "least_and_most_buckling_of_a_column_A": [0.0, 0.0], "volume_per_cation_site_A3": 19.51, "by_element": {"Al": {"coordination": 4.7, "bond_A": 1.946, "bader_charge_e": 2.53}, "N": {"coordination": 4.7, "bond_A": 1.945, "bader_charge_e": -2.53}, "O": {"coordination": 4.3, "bond_A": 1.98, "bader_charge_e": -1.81}, "C": {"coordination": 4.9, "bond_A": 1.943, "bader_charge_e": -3.17}}}, "r²SCAN": {"a_A": 3.295, "c_A": 4.163}, "PBEsol": {"a_A": 3.304, "c_A": 4.164}, "LDA": {"a_A": 3.279, "c_A": 4.124}, "gap_eV": {"r²SCAN+rVV10": 3.8, "r²SCAN": 3.82, "PBEsol": 3.12, "LDA": 3.38, "HSE06": 4.53}, "last_filled_and_first_empty_levels'_shifts_from_the_wurtzite_phase_eV": {"HSE06": [0.65, 0.39]}}, "rock salt": {"search": "PET-MAD relaxed 251 starts, of which 251 kept this phase, and r²SCAN+rVV10 refined 11.", "r²SCAN+rVV10": {"a_A": 4.044, "volume_per_cation_site_A3": 16.54, "by_element": {"Al": {"coordination": 6.0, "bond_A": 2.021, "bader_charge_e": 2.54}, "N": {"coordination": 6.0, "bond_A": 2.02, "bader_charge_e": -2.55}, "O": {"coordination": 5.9, "bond_A": 2.082, "bader_charge_e": -1.81}, "C": {"coordination": 6.0, "bond_A": 1.997, "bader_charge_e": -3.2}}}, "r²SCAN": {"a_A": 4.049}, "PBEsol": {"a_A": 4.056}, "LDA": {"a_A": 4.021}, "gap_eV": {"r²SCAN+rVV10": 5.1, "r²SCAN": 5.09, "PBEsol": 4.16, "LDA": 4.3, "HSE06": 5.68}, "last_filled_and_first_empty_levels'_shifts_from_the_wurtzite_phase_eV": {"HSE06": [0.44, 1.34]}, "lowest_sites_found": [{"what": "O", "bonded_sites": ["Al", "Al", "Al", "Al", "Al", "Al"]}, {"what": "C", "bonded_sites": ["Al", "Al", "Al", "Al", "Al", "Al"]}, {"what": "O", "bonded_sites": ["Al", "Al", "Al", "Al", "Al", "Al"]}, {"what": "C", "bonded_sites": ["Al", "Al", "Al", "Al", "Al", "Al"]}]}, "zinc blende": {"search": "PET-MAD relaxed 251 starts, of which 251 kept this phase, and r²SCAN+rVV10 refined 11.", "r²SCAN+rVV10": {"a_A": 4.374, "volume_per_cation_site_A3": 20.92, "by_element": {"Al": {"coordination": 4.0, "bond_A": 1.893, "bader_charge_e": 2.49}, "N": {"coordination": 4.0, "bond_A": 1.891, "bader_charge_e": -2.49}, "C": {"coordination": 4.0, "bond_A": 1.893, "bader_charge_e": -3.07}, "O": {"coordination": 3.9, "bond_A": 1.95, "bader_charge_e": -1.8}}}, "r²SCAN": {"a_A": 4.379}, "PBEsol": {"a_A": 4.386}, "LDA": {"a_A": 4.351}, "gap_eV": {"r²SCAN+rVV10": 2.98, "r²SCAN": 3.02, "PBEsol": 2.37, "LDA": 2.4, "HSE06": 3.58}, "last_filled_and_first_empty_levels'_shifts_from_the_wurtzite_phase_eV": {"HSE06": [-0.06, -1.26]}, "lowest_sites_found": [{"what": "C", "bonded_sites": ["Al", "Al", "Al", "Al"]}, {"what": "C", "bonded_sites": ["Al", "Al", "Al", "Al"]}, {"what": "O", "bonded_sites": ["Al", "Al", "Al", "Al"]}, {"what": "O", "bonded_sites": ["Al", "Al", "Al", "Al"]}]}}, "r²SCAN+rVV10_structure_of_the_wurtzite_phase": {"cell_A": [[9.333, 0.0, 0.0], [0.0, 10.776, 0.0], [0.0, 0.0, 9.957]], "fractional_positions": {"Al": "0.9999 0.0001 0.0003; 0.1666 0.2513 0.0001; 0.9999 0.1659 0.2503; 0.1665 0.4164 0.2510; 0.9996 0.0007 0.5010; 0.1654 0.2502 0.5011; 0.0004 0.1665 0.7510; 0.1672 0.4172 0.7476; 0.0014 0.4994 0.0004; 0.1666 0.7501 0.0001; 0.0002 0.6665 0.2495; 0.1653 0.9184 0.2509; 0.9986 0.5007 0.4997; 0.1642 0.7523 0.5014; 0.9998 0.6667 0.7507; 0.1662 0.9169 0.7507; 0.3324 0.0006 0.0005; 0.5005 0.2501 0.0007; 0.3327 0.1681 0.2494; 0.5031 0.4158 0.2432; 0.3317 0.0013 0.5007; 0.5003 0.2439 0.5019; 0.3327 0.1671 0.7512; 0.4993 0.4164 0.7506; 0.3335 0.4997 0.0034; 0.4989 0.7496 0.9908; 0.3282 0.6670 0.2536; 0.5000 0.9214 0.2518; 0.3297 0.5038 0.4930; 0.4987 0.7519 0.5039; 0.3322 0.6665 0.7485; 0.4993 0.9180 0.7514; 0.6676 0.0000 0.0003; 0.8340 0.2498 0.0001; 0.6687 0.1650 0.2503; 0.8345 0.4154 0.2498; 0.6671 0.9983 0.5003; 0.8345 0.2484 0.5010; 0.6672 0.1666 0.7506; 0.8345 0.4156 0.7507; 0.6672 0.4986 0.9975; 0.8338 0.7499 0.9978; 0.6717 0.6625 0.2511; 0.8341 0.9149 0.2509; 0.6723 0.5016 0.5031; 0.8320 0.7496 0.5003; 0.6664 0.6666 0.7456; 0.8336 0.9168 0.7503", "N": "0.9990 0.9999 0.1909; 0.1651 0.2483 0.1909; 0.0003 0.1664 0.4412; 0.1648 0.4155 0.4438; 0.0000 0.0004 0.6916; 0.1668 0.2496 0.6913; 0.0004 0.1666 0.9413; 0.1669 0.4167 0.9377; 0.9983 0.4994 0.1913; 0.1667 0.7537 0.1908; 0.0014 0.6674 0.4404; 0.1660 0.9186 0.4415; 0.9994 0.5004 0.6903; 0.1656 0.7506 0.6917; 0.0007 0.6662 0.9413; 0.1667 0.9171 0.9412; 0.3335 0.9999 0.1914; 0.5029 0.2474 0.1928; 0.3330 0.1686 0.4407; 0.3330 0.0010 0.6916; 0.4999 0.2499 0.6898; 0.3338 0.1670 0.9418; 0.5003 0.4154 0.9391; 0.3308 0.6721 0.4432; 0.4974 0.9192 0.4402; 0.3353 0.4999 0.6848; 0.4978 0.7523 0.6957; 0.3327 0.6670 0.9392; 0.4998 0.9173 0.9431; 0.6670 0.9979 0.1913; 0.8336 0.2486 0.1909; 0.6668 0.1663 0.4413; 0.8328 0.4131 0.4410; 0.6661 0.0001 0.6912; 0.8337 0.2490 0.6914; 0.6667 0.1663 0.9413; 0.8347 0.4160 0.9406; 0.6698 0.4976 0.1876; 0.8331 0.7501 0.1873; 0.8346 0.9182 0.4413; 0.6665 0.4969 0.6926; 0.8347 0.7508 0.6934; 0.6658 0.6663 0.9405; 0.8332 0.9172 0.9408", "O": "0.5025 0.4107 0.4435; 0.4991 0.7554 0.1851", "C": "0.3361 0.5013 0.1973; 0.6620 0.6661 0.4407"}}, "run_times": ["one phase's search with PET-MAD, and its r²SCAN+rVV10 relaxations in our DFT code, 6 runs (96 atoms): 350 to 1,984 s each on 8 vCPUs (AMD EPYC 9755, Intel Xeon).", "one route's r²SCAN+rVV10 relaxations and elastic bands in our DFT code, with starts and steps from PET-MAD (96 atoms): 473 s on 8 vCPUs (AMD EPYC 9755).", "r²SCAN+rVV10 single points in our DFT code, with a search for lower electronic states and Bader charges (96 atoms): 355 s on 8 vCPUs (AMD EPYC 9755).", "the phases, bands and saddle relaxed again in r²SCAN, in our DFT code, with steps from PET-MAD (96 atoms): 312 s on 8 vCPUs (AMD EPYC 9755).", "r²SCAN single points in our DFT code, with a search for lower electronic states (96 atoms): 70 s on 8 vCPUs (AMD EPYC 9755).", "the phases, bands and saddle relaxed again in PBEsol, in our DFT code, with steps from PET-MAD (96 atoms): 250 s on 8 vCPUs (AMD EPYC 9755).", "PBEsol single points in our DFT code, with a search for lower electronic states (96 atoms): 50 s on 8 vCPUs (AMD EPYC 9755).", "the phases, bands and saddle relaxed again in LDA, in our DFT code, with steps from PET-MAD (96 atoms): 514 s on 8 vCPUs (AMD EPYC 9755).", "LDA single points in our DFT code, with a search for lower electronic states (96 atoms): 48 s on 8 vCPUs (AMD EPYC 9755).", "HSE06 single points in our DFT code, with a search for lower electronic states (96 atoms): 31 s on one H100."]}